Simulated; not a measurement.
{"formula": "WAlGe", "space_group": "P3_212", "property": "optical response and colour of a metal", "method": {"name": "r²SCAN", "program": "dft", "known_error": "In our tests on 21 metals, its reflectance near 633 nm missed the measured one by 4 percentage points in the median, but by 19 to 28 in copper, TiN and AuAl₂, and in an earlier test by 38 in VN."}, "notes": ["The spectrum is that of independent particles, without local fields or spin–orbit coupling. The free electrons' damping isn't calculated, but taken as 0.1 eV. The transitions between bands are smeared by 0.1 eV, and their lifetimes, which would smooth peaks and dips, are left out.", "A reflectance is a flat surface's at normal incidence, and the colour is that of its mirror reflection in daylight. They and ε are means over polarisations. The film is free-standing and has that mean ε, and the sunlight is AM1.5G. The sphere is far smaller than the wavelength, and a value for a range is a mean over photon energy.", "The lowest plasmon is taken as the first energy at which ε₁ rises through zero with an ε₂ under 2, or under 5 if that zero is sharp. The strongest peak of energy loss can lie far higher. Over 8 eV ε₁ often grazes zero, so the plasmon can be many eV wide, and another zero could have counted. Its energy hasn't been tested against measurement."], "structure": {"cell": {"a": 4.817, "c": 6.675}, "sites": [["W", "3a", 0.163, 0.837, "2/3"], ["Al", "3a", 0.5006, 0.4994, "2/3"], ["Ge", "3a", 0.827, 0.173, "2/3"]], "relaxed_in": "r²SCAN", "starting_structure": "a calculated one, made by putting other elements into a structure from the Materials Project or the Crystallography Open Database and relaxing it with the learned potential PET-OMat"}, "values": {"unscreened_plasma_energy_of_free_electrons_eV": 2.84, "least_unscreened_plasma_energy_over_polarisations_eV": 2.35, "polarisation_of_plasmon_and_onset": "along c", "lowest_plasmon_eV": 20.64, "interband_onset_eV": null, "reflectance_percent": {"450 nm": 46, "550 nm": 44, "633 nm": 46, "650 nm": 46}, "permittivity_at_633_nm": {"ε1": 16, "ε2": 16}, "interband_ε2": {"0.5 eV": 25, "0.75 eV": 9.0, "1 eV": 13, "1.25 eV": 12, "1.5 eV": 13, "2 eV": 16, "3 eV": 17, "5 eV": 19}, "colour_CIELAB": {"L*": 73, "a*": 2, "b*": -1, "C*": 2}, "sunlight_absorbed_by_an_opaque_piece_percent": 55, "daylight_through_a_10_nm_film_percent": 26, "width_of_hyperbolic_range_eV": 0.0, "absorption_of_a_small_sphere_in_water_um2_per_um3": {"400 to 700 nm": 7.7, "700 to 1350 nm": 3.4}, "mean_interband_ε2_from_800_to_2500_nm": 13}, "ground_state": {"method": "r²SCAN", "program": "dft", "energy_above_hull_meV_per_atom": 20, "magnetic_order": "none"}, "notes_on_the_results": {"notes": ["The free electrons' plasma energy is 2.84 eV (2.4 across c and 3.6 along c). The plasmon is given for light polarised along c, where the crystal conducts best. That polarisation's ε₁ first rises through zero at 0.85 eV, but with an ε₂ of 6.2 that is too damped to count as a plasmon. The lowest zero that is sharp, or has little loss, is the plasmon at 20.64 eV.", "Up to 8 eV, the mean ε₂ of the transitions between bands has local peaks of 16 at 2.9 eV and 23 at 5.8 eV. For light polarised along c, the ε₂ of the transitions between bands is already over 1 at 0.3 eV, the lowest energy that is looked at, so no onset is given. A clear window, in which it stays under 1 just above the plasmon, is looked for only where the plasmon lies under 5 eV.", "Between 0.5 and 5 eV, a small sphere of it in water absorbs with its most prominent peak at 0.82 eV, where its cross-section for each volume is 5.8 μm² per μm³ and ε is −2.5 + 6.6i for the polarisation that absorbs most. By 5 eV that cross-section has risen further, to 24. The sphere's plasmon needs ε₁ near −3.5 and a small ε₂.", "From 0.61 eV to 0.85 eV, ε₁ is negative for one polarisation and positive for another. But to count as hyperbolic it has to be larger in size than ε₂ in both, and no such range is 0.05 eV wide. Within that stretch it comes nearest at 0.76 eV, where ε is 11 + 12i across c and −7.7 + 7.9i along c."]}, "run_times": {"this_property": ["r²SCAN single point with independent-particle optics (9 atoms, 567 k-points, 105 bands, k·p interpolation between the k-points): 1.9 min on 4 vCPUs (Intel Xeon)."]}}